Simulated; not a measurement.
{"formula": "LuCu3Fe4O12", "space_group": "Im-3", "property": "electric field gradients and quadrupole couplings", "method": {"name": "r²SCAN+U (U = 3 eV on Cu and 2.5 eV on Fe)", "program": "dft", "known_error": "In our tests on 74 crystals, none a known magnet or with a U, 83 quadrupole couplings lay typically 10% from the measured ones, but small ones can be far off, and in four salts with nearly degenerate d orbitals Fe's Mössbauer splittings were mostly 1.6 to 3 times too large."}, "notes": ["The gradients are for atoms at rest. Vzz is the tensor's principal value of largest size. A coupling is the size of eQVzz/h, for the isotope's tabulated quadrupole moment Q (Stone, IAEA, INDC(NDS)-0833, 2021).", "Spin–orbit coupling is left out, which can move the gradients at and beside Lu. In our tests it moved some heavy elements' by next to nothing, and Bi's in Bi₂Se₃ by over half.", "The gradients are those of the magnetic state, whose order, uneven filling of the orbitals or slight distortion can give a site a gradient or an asymmetry that the structure's symmetry forbids. Where it makes a site's atoms differ, the largest is given. An NQR line leaves out the hyperfine field of that order, which would split it.", "The remaining notes are on the crystal's structure and ground state.", "The measured crystal that matches it was made under high pressure, and may be only metastable at normal pressure.", "In our tests on oxides, the gap in r²SCAN with a U missed measured ones by 0.5 eV on average, and was about as often too wide as too narrow.", "r²SCAN+U can choose the wrong magnetic order, or give one to a crystal that really has none."], "caution": "Some of these results are doubtful; see the notes after them.", "values": {"sites": {"Lu": {"Vzz_1e21_V_per_m2": 0.0}, "Cu": {"Vzz_1e21_V_per_m2": -12.7, "asymmetry": 0.34, "Vzz_axis": "along ⟨100⟩", "isotope": "63Cu", "quadrupole_coupling_size_MHz": 67.6, "highest_NQR_line_MHz": 34.4}, "Fe": {"Vzz_1e21_V_per_m2": -1.12, "asymmetry": 0.0}, "O": {"Vzz_1e21_V_per_m2": 8.25, "asymmetry": 0.91, "isotope": "17O", "quadrupole_coupling_size_MHz": 5.1, "highest_NQR_line_MHz": 1.37}}}, "structure": {"cell": {"a": 7.353}, "sites": [["Lu", "2a", 0, 0, 0], ["Cu", "6b", 0, 0.5, 0.5], ["Fe", "8c", 0.25, 0.25, 0.25], ["O", "24g", 0, 0.1646, 0.3065]], "relaxed_in": "r²SCAN+U (U = 3 eV on Cu and 2.5 eV on Fe)", "starting_structure": "a measured one from the Crystallography Open Database"}, "ground_state": {"method": "r²SCAN+U", "program": "dft", "energy_above_hull_meV_per_atom": 66, "magnetic_order": "antiferromagnetic"}, "notes_on_the_results": {"notes": ["By Löwdin's projections, Cu's d orbitals hold 9.23 electrons, and dxy + dx²−y² − (dxz + dyz)/2 − dz² is −0.68, with z along the axis of Vzz. These counts move charge from anions to cations, so they compare only between sites with like neighbours, and to about 0.03 electron. A positive imbalance makes Vzz more positive, but uneven p orbitals, which aren't counted, often outweigh it.", "Where the asymmetry is near 1, Vzz's sign and axis say little.", "The remaining notes are on the crystal's structure and ground state.", "Against the structure on which the magnetic orders were first compared, the lowest one's relaxation shifts atoms by up to 0.10 Å.", "The electrons with a U may settle in several states, and this is the lowest that a search found in this cell."]}, "run_times": {"this_property": ["r²SCAN+U single point with electric field gradients (40 atoms, 5×5×5 k-mesh, spin-polarised): 27 s on 16 vCPUs (AMD EPYC).", "r²SCAN+U single point (40 atoms, 5×5×5 k-mesh, spin-polarised): 35 s on 16 vCPUs (AMD EPYC).", "Together these used 17 vCPU-minutes."]}}